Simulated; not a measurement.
{"formula": "YZrRuIr", "space_group": "F-43m", "property": "Bader charges", "method": {"name": "r²SCAN, with Bader's analysis of the density", "program": "our DFT code", "known_error": "In our tests on over 100 crystals, our DFT code's and VASP's mean charges of an element differed by 0.01 e in the median, and by about 0.3 e at most, in perchlorates, where our DFT code's match a calculation with all the electrons."}, "notes": ["A Bader charge is not an oxidation state: in a salt it's usually smaller, and in an alloy it also counts how the atoms share the space.", "Our own script averages the atoms' charges, and gives any maximum of the density on a bond between two like atoms of a non-metal or metalloid to those atoms.", "Electrons between the atoms, as in an electride, count as an atom's unless the density has a maximum there.", "The values leave out spin–orbit coupling."], "structure": {"cell": {"a": 6.669}, "sites": [["Y", "4a", 0, 0, 0], ["Zr", "4b", 0.5, 0.5, 0.5], ["Ru", "4c", 0.25, 0.25, 0.25], ["Ir", "4d", 0.75, 0.75, 0.75]], "relaxed_in": "r²SCAN", "starting_structure": "a calculated one from the Alexandria database"}, "values": {"mean_charges_e": {"Y": 1.62, "Zr": 1.64, "Ru": -1.28, "Ir": -1.98}, "mean_basin_volumes_Å3": {"Y": 13.0, "Zr": 13.5, "Ru": 22.0, "Ir": 25.6}}, "ground_state": {"method": "r²SCAN", "program": "our DFT code", "energy_above_hull_meV_per_atom": 77, "magnetic_order": "none"}, "run_times": {"this_property": ["Our DFT code, r²SCAN single point with Bader charges (4 atoms, 14×14×14 k-mesh): 20 s on 4 vCPUs (Intel Xeon)."]}}